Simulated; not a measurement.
{"formula": "AuRhSnS3", "space_group": "Cmcm", "property": "Mössbauer parameters", "of": {"nucleus": "197Au"}, "method": {"name": "r²SCAN", "program": "dft", "known_error": "Those of linear gold(I) were 11 to 38% too small, and those of square-planar gold(III) up to 1.9 mm/s off, most of all where the measured one is near zero."}, "notes": ["Spin–orbit coupling is left out, which can move the gradients at and beside Au and Sn. In our tests it moved some heavy elements' by next to nothing, and Bi's in Bi₂Se₃ by over half.", "Where the asymmetry is near 1, the signs and Vzz's axis say little."], "values": {"sites": {"Au": {"isomer_shift_mm_per_s": null, "quadrupole_splitting_mm_per_s": -3.67, "Vzz_1e21_V_per_m2": -30.2, "asymmetry": 0.96, "Vzz_axis": "along c"}}}, "structure": {"cell": {"a": 3.596, "b": 14.917, "c": 9.133}, "sites": [["Au", "4c", 0, 0.3077, 0.25], ["Rh", "4a", 0, 0, 0], ["Sn", "4c", 0, 0.6686, 0.25], ["S", "4c", 0, 0.0435, 0.25], ["S", "8f", 0, 0.3953, 0.0249]], "relaxed_in": "r²SCAN", "starting_structure": "a calculated one from the Open Quantum Materials Database"}, "ground_state": {"method": "r²SCAN", "program": "dft", "energy_above_hull_meV_per_atom": 88, "magnetic_order": "none"}, "notes_on_the_results": {"notes": ["The parameters are for atoms at rest. Velocities are for the γ ray of 77.3 keV. The splitting has the sign of eQVzz, for the ground level's tabulated quadrupole moment Q of +547 mb (Stone, IAEA, INDC(NDS)-0833, 2021).", "At Au the isomer shift comes out as +0.88 mm/s.", "By Löwdin's projections in the DFT code, Au's d orbitals hold 9.67 electrons, and dxy + dx²−y² − (dxz + dyz)/2 − dz² is −0.01, with z along the axis of Vzz. These counts move charge from anions to cations, so they compare only between sites with like neighbours, and to about 0.03 electron. A positive imbalance makes Vzz more positive, but uneven p orbitals, which aren't counted, often outweigh it.", "The isomer shift is against a source in Pt, from the density at the nucleus by a straight line that is fitted to the measured shifts of 12 sites. It misses those by nearly a fifth of their range, so the shift isn't given as a value."]}, "run_times": {"this_property": ["r²SCAN single point with electric field gradients (12 atoms, 900 k-points): 6.4 min on 4 vCPUs (Intel Xeon).", "r²SCAN single point with electric field gradients on a coarser k-mesh as a check (12 atoms, 432 k-points): 37 s on 4 vCPUs (Intel Xeon).", "r²SCAN single point (12 atoms, 432 k-points): 9 s on 16 vCPUs (AMD EPYC).", "Together these used 30 vCPU-minutes."]}}